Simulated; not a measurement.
{"formula": "Sc2Co3Cu", "space_group": "R-3m", "property": "plasma frequency and Fermi velocity", "method": {"name": "r²SCAN", "program": "The DFT code and BoltzTraP2 26.3.1", "known_error": "In our tests on 28 metals, its plasma frequencies missed the measured ones by 13% in the median and were mostly too high, most of all in the magnets Fe and FeSn, at 1.7 and 2.6 times the measured."}, "notes": ["BoltzTraP2 interpolated the bands from 670 irreducible k-points. The sums over the Fermi surface are at 300 K, without spin–orbit coupling. The plasma frequency is Drude's, unscreened. All electrons are taken to have one mean free path λ, which isn't calculated. Correlations that make electrons heavier are left out.", "These are the figures of the magnetic order that is given, and can change much with that order.", "The remaining notes are on the crystal's structure and ground state.", "r²SCAN can give a metal moments that are too large, or that the real one lacks, and can choose the wrong order."], "values": {"plasma_frequency_eV": 3.75, "rms_fermi_velocity_1e5_m_per_s": 3.71, "resistivity_times_mean_free_path_1e-16_ohm_m2": 13.9, "lowest_plasma_frequency_eV": 3.72, "highest_plasma_frequency_eV": 3.79, "resistivity_times_mean_free_path_along_best_axis_1e-16_ohm_m2": 13.7, "resistivity_times_mean_free_path_along_worst_axis_1e-16_ohm_m2": 14.3, "spin_polarisation_of_current_percent": 37}, "structure": {"cell": {"a": 4.828, "c": 12.523}, "sites": [["Sc", "6c", 0, 0, 0.3817], ["Co", "9d", 0.5, 0, 0.5], ["Cu", "3a", 0, 0, 0]], "relaxed_in": "r²SCAN", "starting_structure": "a calculated one, made by putting other elements into a structure from the Materials Project or the Crystallography Open Database and relaxing it with the learned potential PET-OMat"}, "ground_state": {"method": "r²SCAN", "program": "dft", "energy_above_hull_meV_per_atom": 0, "magnetic_order": "ferromagnetic"}, "notes_on_the_results": {"notes": ["The plasma frequency is 3.72 eV in the ab plane and 3.79 along c, with a root mean square of 3.75.", "The resistivity times λ is 13.7 × 10⁻¹⁶ Ω m² in the ab plane and 14.3 along c, with a harmonic mean of 13.9.", "The mean plasma frequency is 3.10 eV for the majority spin and 2.10 eV for the minority spin, which add in squares. In these sums the two spins have 0.27 and 0.27 states per eV and atom, with root-mean-square velocities of 4.34 and 2.94 × 10⁵ m/s. With one relaxation time, the current's spin polarisation is 37%, in favour of the majority spin."]}, "run_times": {"this_property": ["r²SCAN single point with band energies, 5 runs (6 atoms, 1,200 k-points, spin-polarised): from 12 s (bands at 111 k-points) to 22 s (bands at 670 k-points) on 16 vCPUs (AMD EPYC), summing to 88 s.", "BoltzTraP2, band interpolation and Boltzmann transport, 3 runs (6 atoms, 12 bands): from 9 s (111 irreducible k-points) to 12 s (670 irreducible k-points) on 4 vCPUs (AMD EPYC), summing to 31 s.", "Together these used 26 vCPU-minutes."]}}